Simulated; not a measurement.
{"formula": "BaAg2SiSe2S2", "space_group": "C2", "property": "effective masses", "method": {"name": "r²SCAN+rVV10 without spin–orbit coupling or phonons, as the bare bands' conductivity masses, averaged over each edge's carriers at 300 K", "program": "The DFT code and BoltzTraP2 26.3.1", "known_error": "In our tests against HSE06 with spin–orbit coupling, r²SCAN's mean masses were 8% off for the electrons of 12 semiconductors and 13% off for the holes of nine, which were mostly too light."}, "notes": ["A carrier's mass is the harmonic mean over directions.", "The distance to the next band is the least at one k-point, among the states within 0.1 eV of the edge.", "Coordinates of k are in the reciprocal axes of the conventional cell.", "The remaining notes are on the crystal's structure and ground state.", "r²SCAN+rVV10 puts Cu's and Ag's filled d levels too high, so such a compound's gap is typically 0.6 to 1.1 eV too narrow, and can close."], "values": {"electron_mass_mₑ": 0.26, "electron_masses_by_direction_mₑ": {"at 2° from c": 0.19, "at 2° from the normal to the bc plane": 0.26, "along b": 0.41}, "electron_density_of_states_mass_mₑ": 0.26, "effective_density_of_conduction_states_at_300_K_per_cm3": 3.4e+18, "conduction_bottom_at": "Γ", "distance_to_the_next_conduction_band_eV": 1.34, "hole_mass_mₑ": 0.43, "hole_masses_by_direction_mₑ": {"at 21° from c": 0.33, "at 21° from the normal to the bc plane": 0.42, "along b": 0.63}, "hole_density_of_states_mass_mₑ": 0.43, "effective_density_of_valence_states_at_300_K_per_cm3": 7.2e+18, "valence_top_at": "zone-boundary point k = (0, 1, 0)", "distance_to_the_next_valence_band_eV": 1.41}, "structure": {"cell": {"a": 9.661, "b": 8.041, "c": 6.851, "beta": 133.25}, "sites": [["Ag", "2a", 0, 0, 0], ["Ag", "2a", 0, 0.3857, 0], ["Ba", "2b", 0, 0.6792, 0.5], ["Si", "2b", 0, 0.1685, 0.5], ["Se", "4c", 0.1927, 0.3303, 0.8757], ["S", "4c", 0.18, 0.0226, 0.4933]], "relaxed_in": "r²SCAN+rVV10", "starting_structure": "a calculated one from the Open Quantum Materials Database"}, "ground_state": {"method": "r²SCAN+rVV10", "program": "dft", "energy_above_hull_meV_per_atom": 12, "magnetic_order": "none"}, "run_times": {"this_property": ["r²SCAN+rVV10 single point with band energies, 5 runs (8 atoms, 60 k-points): from 14 s (bands at 88 k-points) to 29 s (bands at 249 k-points) on 16 vCPUs (AMD EPYC), summing to 1.7 min.", "BoltzTraP2, band interpolation and Boltzmann transport (8 atoms, 2 bands, 443 irreducible k-points): 4 s on 4 vCPUs (AMD EPYC).", "Together these used 28 vCPU-minutes."]}}